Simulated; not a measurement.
{"formula": "Sb2Se3", "space_group": "Pnma", "property": "a dopant's or impurity's charge states, levels and formation energy", "of": {"defect": "As on Se's site", "site": ["Se", "4c", 0.0531, 0.25, 0.6286]}, "series": ["Guests on Se's site in Sb2Se3 (Pnma)", "As on Se's site in different crystals"], "results": {"r²SCAN+rVV10": {"method": {"name": "r²SCAN+rVV10 supercell at one k-point, searched from several starting structures in PBEsol, corrected for its size, and set against HSE06's band edges, with the energies of the states that are stable or nearly so from a larger supercell of 120 atoms at four k-points", "program": "VASP 6.6.1 for the supercells and the alignment of the band edges, and our DFT code for the host's permittivities, gap in HSE06 and competing phases, with our own scripts for the search, the relaxations and the size correction", "known_error": "As it's run here, 23 levels of single acceptors were 0.20 eV from measured ones on average, or 48% of their mean depth, and mostly too deep. It gave no value for 1 more, which may be the harder ones. The tests of the method as it's run here weren't blind: the calculation, and our rules for which values count, were refined after results on those cases had been seen, though nothing was fitted to them. With earlier builds and no larger supercell, a blind test missed our pass mark on 15 acceptors, whose depths were 0.20 eV from measured ones on average (75% of the mean depth), and mostly too large. Formation energies were checked only for 8 interstitial 3d metals in Si, and were 0.43 eV (16%) from measured ones on average, and mostly too low.", "formation_energies": "They are VASP's, all raised by 0.01 eV, which is our DFT code's difference from it on single points at a charge of −1, each with its own elements. That is because VASP's PAW files here are lighter."}, "values": {"host_band_gap_in_HSE06_eV": 1.41, "stable_charges": [5, -1], "further_charges_may_be_stable": true, "transition_levels": [{"charges": "+5/-1", "above_valence_band_eV": 0.42, "below_conduction_band_eV": 0.99}], "formation_energy_with_fermi_level_at_valence_band_top_eV": {"+5": -1.23, "+4": -0.69, "+3": -0.15, "+2": 0.78, "+1": 0.64, "-1": 1.29}, "formation_energy_with_fermi_level_in_mid_gap_eV": 0.58, "growth_for_these_energies": {"favours_the_defect": "most", "chemical_potentials_from_elements_at_0_K_eV": {"As": 0.0, "Se": -0.44}, "in_equilibrium_with": ["solid Sb₂AsSe₂ from our own calculations"]}}, "bader_charges": {"method": "Bader's partition of r²SCAN+rVV10's density in our DFT code, on VASP's structures and spins, in units of e. They are usually much smaller than formal charges.", "by_the_cell's_charge": {"+5": {"guest": 0.51, "atom_that_it_replaces": -0.7, "nearest_neighbours": [{"element": "Se", "count": 3, "mean_charge": -0.5, "in_the_perfect_crystal": -0.65}]}, "−1": {"guest": -0.59, "atom_that_it_replaces": -0.7, "nearest_neighbours": [{"element": "Sb", "count": 5, "mean_charge": 0.92, "in_the_perfect_crystal": 1.01}]}}}, "second_code": {"method": "Our DFT code repeated the stable states in r²SCAN+rVV10 as single points on VASP's structures and spins, with its own PAW files and its own energies of the elements. It then searched each for a lower electronic state, with the spin free and the atoms held. The structures, the band edges, any change in a larger supercell and any hydrogen-like estimate are taken from the first calculation, so those aren't checked.", "levels_above_valence_band": {"(+5/−1)": {"VASP_eV": 0.42, "dft_eV": 0.43, "difference_as_percent_of_the_gap": 0.6}}, "formation_energy_from_the_elements_in_mid_gap": {"VASP_eV": 1.01, "dft_eV": 1.02, "difference_as_percent": 1.1}, "search_by_charge": {"+5": "It found no state more than 0.05 eV lower.", "−1": "It found no state more than 0.05 eV lower."}}}, "HSE06": {"method": {"name": "HSE06 supercell at one k-point, with the atoms relaxed from where r²SCAN+rVV10 left them after a search in PBEsol, and corrected for its size, with r²SCAN+rVV10's changes of energy in a larger supercell of 120 atoms at four k-points", "program": "Our DFT code, after the semilocal runs in VASP 6.6.1, with our own scripts for the search, the relaxations and the size correction", "known_error": "As it's run here, 22 levels of single acceptors were 0.12 eV from measured ones on average, or 29% of their mean depth. It gave no value for 2 more, which may be the harder ones. The tests of the method as it's run here weren't blind: the calculation, and our rules for which values count, were refined after results on those cases had been seen, though nothing was fitted to them."}, "values": {"host_band_gap_eV": 1.44, "stable_charges": [5, -1], "further_charges_may_be_stable": true, "transition_levels": [{"charges": "+5/-1", "above_valence_band_eV": 0.47, "below_conduction_band_eV": 0.98}]}}, "DD-RSH-CAM": {"method": {"name": "DD-RSH-CAM supercell at one k-point, with the atoms relaxed from where r²SCAN+rVV10 left them after a search in PBEsol, and corrected for its size, with r²SCAN+rVV10's changes of energy in a larger supercell of 120 atoms at four k-points", "program": "Our DFT code, after the semilocal runs in VASP 6.6.1, with our own scripts for the search, the relaxations and the size correction", "known_error": "As it's run here, 20 levels of single acceptors were 0.53 eV from measured ones on average, or 122% of their mean depth, and mostly too deep. We count that as a miss. It gave no value for 4 more, which may be the harder ones. The tests of the method as it's run here weren't blind: the calculation, and our rules for which values count, were refined after results on those cases had been seen, though nothing was fitted to them."}, "values": {"host_band_gap_eV": 1.37, "stable_charges": [5, -1], "further_charges_may_be_stable": true, "transition_levels": [{"charges": "+5/-1", "above_valence_band_eV": 0.44, "below_conduction_band_eV": 0.94}]}}}, "agreement": "The functionals r²SCAN+rVV10, HSE06 and DD-RSH-CAM agree that this defect can turn positive (a donor level) or negative (an acceptor level), and that it is stable at a charge of +5 and −1. A level counts here however deep it is, and needn't dope the crystal. Further charges may be stable in each. The one level that can be compared is (+5/−1): r²SCAN+rVV10, HSE06 and DD-RSH-CAM put it 30%, 33% and 32% of the way up their gaps, and differ by 3% of the gap. These results aren't independent: the hybrids start from r²SCAN+rVV10's structures and spins, or from each other's, and try no other charge, and r²SCAN+rVV10 takes HSE06's band edges.", "formation_energy_from_the_elements_in_mid_gap": {"about": "The guest comes from its element at 0 K, and any atom that it replaces returns to its own, so no compound limits their chemical potentials. The Fermi level is in the middle of HSE06's gap, and each method has its own lowest charge there. The elements have r²SCAN's structures and magnetic orders in each method, but for weak moments and moves worth under 0.05 eV, and any change that r²SCAN found in a larger supercell is added in each. Unless it's noted otherwise, the r²SCAN and rev-vdW-DF2 values are VASP's, shifted by our DFT code's difference from it on single points in r²SCAN. The HSE06 value comes from the same code and supercells as its levels, with no dispersion forces. The rev-vdW-DF2 value comes from single points in VASP on r²SCAN's structures and spins, at each charge within 0.5 eV of the lowest in r²SCAN. HSE06's and rev-vdW-DF2's formation energies haven't been checked against measurements.", "r²SCAN+rVV10": {"program": "VASP, shifted towards our DFT code", "charge": -1, "energy_eV": 1.02}, "HSE06": {"program": "our DFT code", "charge": -1, "energy_eV": 0.99, "by_charge_with_fermi_level_at_valence_band_top_eV": {"+5": -1.08, "−1": 1.71}}, "rev-vdW-DF2": {"program": "VASP, shifted towards our DFT code", "charge": -1, "energy_eV": 0.99}, "agreement": {"on_the_sign": "they agree", "spread_eV": 0.03, "spread_as_percent_of_the_mean_size": 3}}, "explaining_quantities": {"about": "These are for the first supercell, and the charges that came out stable, except those whose energy is only an estimate. Each functional relaxes from the last one's structure, and stops once it's predicted to gain under 8 meV more (16 in r²SCAN, after its first step), so distances may be a few hundredths of an Å off its own minimum, or still the last one's. One k-point can split bonds that should be equal, by as much as 6% for a soft centre in a narrow gap, and so a splitting of that size doesn't show a real distortion. A guest's move off its site may be false too. Orbitals are Kohn–Sham ones at the supercell's one k-point, which misses the band edges, and count from that functional's own valence-band top with no correction for the cell's charge, so they aren't transition levels. The nearest atoms needn't all be bonded.", "host_band_edges_on_r²SCAN+rVV10's_structure_with_the_mean_potentials_aligned": {"r²SCAN+rVV10": {"valence_band_top_eV": 0.0, "conduction_band_bottom_eV": 1.09}, "HSE06": {"valence_band_top_eV": -0.21, "conduction_band_bottom_eV": 1.21}}, "host_static_permittivity_in_r²SCAN_principal_values": [12.8, 101.4, 108.6], "r²SCAN+rVV10": {"moments_and_shares": "within VASP's atomic spheres", "nearest_atoms_of_the_replaced_atom_Å": {"Sb": [2.6, 2.97, 2.99, 3.2, 3.25]}, "by_charge": {"+5": {"nearest_atoms_Å": {"Se": [2.4, 2.45, 2.47], "Sb": [3.45, 3.48]}, "guest_off_its_site_Å": 2.12, "largest_move_of_a_host_atom_Å": 0.51, "the_cell's_moment_μB": 0, "highest_filled_orbital": {"eV": -0.1, "percent_on_the_guest": 0}, "lowest_empty_orbital": {"eV": 0.91, "percent_on_the_guest": 3}}, "-1": {"no_atom_moved_in_this_functional": true, "nearest_atoms_Å": {"Sb": [2.63, 2.82, 2.83, 3.1, 3.14]}, "guest_off_its_site_Å": 0.06, "largest_move_of_a_host_atom_Å": 0.22, "the_cell's_moment_μB": 0, "highest_filled_orbital": {"eV": 0.04, "percent_on_the_guest": 8}, "lowest_empty_orbital": {"eV": 1.37, "percent_on_the_guest": 1}}}}, "HSE06": {"moments_and_shares": "Hirshfeld's and Voronoi's, in our DFT code", "nearest_atoms_of_the_replaced_atom_Å": {"Sb": [2.58, 2.96, 2.98, 3.21]}, "by_charge": {"+5": {"nearest_atoms_Å": {"Se": [2.38, 2.43, 2.44], "Sb": [3.48]}, "guest_off_its_site_Å": 2.17, "largest_move_of_a_host_atom_Å": 0.53, "the_cell's_moment_μB": 0, "highest_filled_orbital": {"eV": -0.1, "percent_on_the_guest": 0}, "lowest_empty_orbital": {"eV": 1.37, "percent_on_the_guest": 2}}, "-1": {"nearest_atoms_Å": {"Sb": [2.62, 2.74, 2.74, 3.14, 3.18]}, "guest_off_its_site_Å": 0.04, "largest_move_of_a_host_atom_Å": 0.3, "the_cell's_moment_μB": 0, "highest_filled_orbital": {"eV": 0.03, "percent_on_the_guest": 9}, "lowest_empty_orbital": {"eV": 1.76, "percent_on_the_guest": 1}}}}, "DD-RSH-CAM": {"moments_and_shares": "Hirshfeld's and Voronoi's, in our DFT code", "nearest_atoms_of_the_replaced_atom_Å": {"Sb": [2.58, 2.96, 2.98, 3.21]}, "by_charge": {"+5": {"nearest_atoms_Å": {"Se": [2.38, 2.43, 2.45], "Sb": [3.46]}, "guest_off_its_site_Å": 2.16, "largest_move_of_a_host_atom_Å": 0.53, "the_cell's_moment_μB": 0, "highest_filled_orbital": {"eV": -0.1, "percent_on_the_guest": 0}, "lowest_empty_orbital": {"eV": 1.29, "percent_on_the_guest": 2}}, "-1": {"nearest_atoms_Å": {"Sb": [2.63, 2.8, 2.8, 3.11, 3.14]}, "guest_off_its_site_Å": 0.08, "largest_move_of_a_host_atom_Å": 0.25, "the_cell's_moment_μB": 0, "highest_filled_orbital": {"eV": 0.04, "percent_on_the_guest": 10}, "lowest_empty_orbital": {"eV": 1.7, "percent_on_the_guest": 1}}}}}, "structure": {"host": {"relaxed_in": "r²SCAN+rVV10", "relaxed_by": "our DFT code", "cell": {"a": 12.011, "b": 3.989, "c": 11.609}, "sites": [["Sb", "4c", 0.0304, 0.25, 0.171], ["Sb", "4c", 0.3552, 0.25, 0.9615], ["Se", "4c", 0.0531, 0.25, 0.6286], ["Se", "4c", 0.2104, 0.25, 0.3061], ["Se", "4c", 0.3721, 0.25, 0.5542]], "starting_structure": "a measured one from the Crystallography Open Database"}, "defect_in_r²SCAN+rVV10": {"supercell_vectors_Å": [[0.0, 0.0, -11.609], [0.0, -11.966, 0.0], [-12.011, 0.0, 0.0]], "the_16_nearest_atoms_from_the_guest_by_charge_Å": {"+5": [["Se", 1.9, -0.07, -1.47], ["Se", 0.75, 1.93, 1.32], ["Se", 0.76, -1.92, 1.35], ["Sb", -0.93, -1.97, -2.68], ["Sb", -0.92, 1.99, -2.69], ["Sb", 3.13, 2.08, -0.04], ["Sb", 3.12, -2.12, -0.01], ["Sb", 1.71, 0.0, 3.47], ["Sb", -2.85, -1.9, 1.96], ["Sb", -2.84, 1.99, 1.95], ["Se", -0.13, 0.02, -4.43], ["Se", -2.02, -3.97, -0.61], ["Se", -2.03, 4.04, -0.59], ["Se", 3.99, 0.01, 2.21], ["Se", 1.85, 3.97, -1.46], ["Se", 1.84, -4.0, -1.45]], "-1": [["Sb", -2.38, 0.02, -1.11], ["Sb", 1.06, 1.9, -1.8], ["Sb", 1.05, -1.93, -1.79], ["Sb", -0.98, -1.94, 2.22], ["Sb", -0.97, 2.01, 2.21], ["Se", -3.16, -1.98, 0.7], ["Se", -3.16, 2.02, 0.7], ["Se", -1.26, -2.0, -3.0], ["Se", -1.26, 2.01, -3.0], ["Se", 3.85, -0.02, -0.93], ["Se", 0.0, -3.99, -0.03], ["Se", 2.82, -1.99, 2.01], ["Se", 0.01, 4.0, -0.03], ["Se", 2.83, 2.0, 2.01], ["Se", 1.87, -0.01, -3.69], ["Se", -2.14, 0.05, 3.61]]}}}, "notes": {"on all the methods": ["Charges from +5 to −1 were calculated, in a supercell of 60 atoms whose images lie 11.6 Å apart. There, at one mean-value k-point, away from Γ, VASP relaxed 119 defect structures with PBEsol, and then, with r²SCAN+rVV10, the best at each charge that the defect held. A relaxation stops, often at its first step in the second functional, once it is predicted to gain under 4 meV more in the first or 8 meV in the second (16 after its first step), and that gain is counted. One that runs out of steps may have up to 50 meV left. The size correction (after Kumagai and Oba) uses a static permittivity of 13 to 109 by axis. Of the structures in PBEsol, 40 began from random distortions on the reported site, at charges of +5, +4, +1 and −1, and 23 of these came to no usable end. Where PBEsol left other forms near the best there, the lowest few were relaxed in r²SCAN+rVV10 too. Last, six in PBEsol began from the best structure of a nearby charge. That stage found no clearly lower state that is counted. Since the first supercell's size can decide between close structures, four more of them, at charges of +5 and +4, were relaxed in r²SCAN+rVV10 in a larger one too. No clearly lower state came of that. Each of three sites of Se had its own search through the charges. The numbers here are for the site Se1, on which the defect costs least in r²SCAN+rVV10, to within 0.05 eV, at a charge of +5.", "The levels on the other sites are only for information, and are from r²SCAN+rVV10's energies in the first supercell, counted from HSE06's valence-band top. On Se2 it costs 0.06 eV less in mid-gap, and has (+1/−1) at 0.44 eV. On Se3 it costs as much in mid-gap, and has (+1/−1) at 0.59 eV.", "No charge more positive than +5 was calculated, though it may reach one, so a level may be missing, and the formation energy too high.", "At a charge of +5 it has moved so far that it is really an interstitial beside a vacancy.", "Only the nearest neighbours are listed, so longer bonds may be left out.", "An element's sites are numbered in the order in which the structure lists them.", "Every value leaves out spin–orbit coupling, which in r²SCAN+rVV10 narrows the host's gap by 0.09 eV (8%).", "The host was relaxed with its symmetry kept. On a coarser k-mesh that both codes took, VASP's gap with the supercell's PAW files differs from our DFT code's in HSE06 by −0.030 eV (−2.1%), and in DD-RSH-CAM by −0.054 eV (−4.0%). The conduction-band bottom is set by our DFT code's gap, so depths below it from VASP's cells would change by as much against VASP's own.", "DD-RSH-CAM's share of exact exchange comes from the electronic permittivity in r²SCAN, and wasn't made self-consistent. Fitted to the screening in the random-phase approximation on r²SCAN's bands, its inverse range is 1.19 Å⁻¹.", "The search can still miss a lower structure. In 91 settled defects of a random sample, twelve further random starting structures at each charge that they held lowered the least energy at some Fermi level by over 0.1 eV in 11, in r²SCAN's first supercell. The median of those falls was 0.4 eV (17% of the gap), and the largest 1.9 eV. Counting unstable charges too, 27 of 424 states fell by over 0.1 eV. This record's values include no such further random structures.", "To scale any error here, 0.1 eV is 7.1% of this crystal's gap in HSE06. The tests and other runs of ours that the methods' notes cite mostly used earlier builds of the programs."], "on r²SCAN+rVV10": ["Aligned by the mean electrostatic potential, HSE06's valence-band top lies 0.21 eV below r²SCAN+rVV10's, and its conduction-band bottom 0.12 eV above r²SCAN+rVV10's, whose gap is 1.09 eV with the supercell's settings. Unless it is said below, a deep level stays put while those edges move, so its depth changes by that edge's shift.", "With r²SCAN+rVV10, VASP also relaxed the states that are stable or nearly so in a larger supercell, of 120 atoms whose images lie 16.7 Å apart, and corrected them likewise. That changed their energies by +0.97 eV at +5, +0.58 eV at +4, +0.32 eV at +3, +0.13 eV at +2, +0.09 eV at +1 and +0.01 eV at −1. In that cell they and the perfect crystal were last relaxed with four k-points in place of one, which by itself changed their energies by up to 0.01 eV. The results include those changes, while the structures are the first cell's. Any other charge takes the change of the nearest one that was repeated. Counting from the valence-band top, the first cell alone gave (+5/−1) at 0.58 eV. A still larger cell might move (+5/−1) by up to as much again, either way.", "The level (+5/−1) takes more than one electron at once (negative U), and there the charge +4 lies 0.12 eV higher, +3 lies 0.24 eV higher, +2 lies 0.75 eV higher, +1 lies 0.19 eV higher and 0 lies 0.42 eV higher by a hydrogen-like estimate.", "At a charge of −1, it has 5 Sb at 2.63 to 3.14 Å, where Se had 5 Sb at 2.60 to 3.22 Å. At a charge of +5, it has 3 Se at 2.40 to 2.47 Å, where Se had 3 Sb at 2.60 to 2.99 Å (of which 3 Sb are now 3.45 to 5.23 Å away), and lies 2.1 Å off the site.", "At a charge of +1 it or the atoms near it can rearrange, but the best such structure that was found misses being stable by 0.19 eV where it comes nearest: it has 1 Se at 2.47 Å and 3 Sb at 2.67 to 3.00 Å, where Se had 3 Sb at 2.60 to 2.99 Å (of which 1 Sb is now 3.61 Å away), and lies 0.6 Å off the site, and one Se atom has moved 0.7 Å towards the defect's site.", "At a charge of +5 the correction for the cell's size is −0.6 eV. It takes the charge as a point, and hasn't been tested here at so high a charge, so what rests on that state is less sure than usual.", "With the Fermi level less than 0.25 eV above the valence-band top, or less than 0.12 eV below the conduction-band bottom, its energy is below zero, so it would form until it had pushed the Fermi level back.", "The chemical potentials rest on energies at 0 K in r²SCAN+rVV10, by our DFT code, of the elements, the host and any competing phases, each relaxed within its symmetry and searched for lower magnetic states in small cells. Those phases were picked from lists of known and predicted crystals by earlier calculations and learned potentials' estimates, so one may have been missed. Unmeasured cells that seem to be only the host with a little of the guest weren't counted.", "The formation energy depends only on the difference between the two chemical potentials, and other pairs may give the same.", "The potentials depend on a compound of which our lists have no measured structure. If it isn't really so stable, the defect would usually cost less."], "on HSE06": ["Our DFT code then relaxed the perfect cell and six of the defect's structures in HSE06, on the same lattice but without dispersion forces. The perfect cell's atoms moved by up to 0.03 Å, which gained 0.14 eV, and the defect's structures were given the same moves beforehand. The valence-band top and the gap of 1.44 eV are HSE06's by our DFT code for the crystal's own cell, whose atoms were relaxed likewise, but on a k-mesh and with its symmetry kept. That widened the gap by 0.03 eV.", "At each structure's end our DFT code searched for a lower electronic state, with the net spin free. The atoms were held in that search, so it can miss a state that is lower only once they have moved. For the states that count it found none more than 0.03 eV lower.", "With r²SCAN+rVV10, VASP also relaxed the states that are stable or nearly so in a larger supercell, of 120 atoms whose images lie 16.7 Å apart, and corrected them likewise. That changed their energies by +0.97 eV at +5, +0.58 eV at +4, +0.32 eV at +3, +0.13 eV at +2, +0.09 eV at +1 and +0.01 eV at −1. In that cell they and the perfect crystal were last relaxed with four k-points in place of one, which by itself changed their energies by up to 0.01 eV. HSE06 wasn't run in that cell, and its energies at those charges are given the same changes. A still larger cell might move a level by up to as much again, either way. Any other charge takes the change of the nearest one that was repeated.", "As the Fermi level rises through the gap, the defect's charge goes from +5 to −1. (+5/−1) lies 0.47 eV above the valence-band top and 0.98 eV below the conduction-band bottom. It takes more than one electron at once (negative U), and there the charge +4 lies 0.12 eV higher, +3 lies 0.26 eV higher, +2 lies 0.83 eV higher, +1 lies 0.15 eV higher and 0 lies 0.46 eV higher by a hydrogen-like estimate.", "Counting from the valence-band top, the study from r²SCAN+rVV10's energies, in HSE06's gap of 1.41 eV on r²SCAN's structure, has (+5/−1) at 0.42 eV.", "At a charge of −1, it has 5 Sb at 2.62 to 3.18 Å, where Se had 5 Sb at 2.57 to 3.23 Å. At a charge of +5, it has 3 Se at 2.38 to 2.44 Å, where Se had 3 Sb at 2.57 to 2.98 Å (of which 3 Sb are now 3.48 to 5.26 Å away), and lies 2.2 Å off the site.", "At a charge of +1 it can rearrange, but the best such structure that was found misses being stable by 0.15 eV where it comes nearest: it has 1 Se at 2.44 Å and 2 Sb at 2.65 to 2.99 Å, where Se had 3 Sb at 2.57 to 2.98 Å (of which 1 Sb is now 3.63 Å away), and lies 0.6 Å off the site, and one Se atom has moved 0.7 Å towards the defect's site.", "The defect's own relaxation in HSE06 gained 0.07 eV at +5, 0.08 eV at +4, 0.07 eV at +3, 0.06 eV at +2, 0.02 eV at +1 and 0.04 eV at −1.", "At a charge of +5 the correction for the cell's size is −0.5 eV. It takes the charge as a point, and hasn't been tested here at so high a charge, so what rests on that state is less sure than usual."], "on DD-RSH-CAM": ["Our DFT code then relaxed the perfect cell and six of the defect's structures in DD-RSH-CAM, on the same lattice but without dispersion forces. The perfect cell's atoms moved by up to 0.03 Å, which gained 0.07 eV, and the defect's structures were given the same moves beforehand. The valence-band top and the gap of 1.37 eV are DD-RSH-CAM's by our DFT code for the crystal's own cell, whose atoms were relaxed likewise, but on a k-mesh and with its symmetry kept. That widened the gap by 0.02 eV. DD-RSH-CAM's share of exact exchange falls from 100% at short range to 7% at long range, which is the inverse of the crystal's electronic permittivity, and is half way between at 0.4 Å.", "At each structure's end our DFT code searched for a lower electronic state, with the net spin free. The atoms were held in that search, so it can miss a state that is lower only once they have moved. For the states that count it found none more than 0.03 eV lower.", "With r²SCAN+rVV10, VASP also relaxed the states that are stable or nearly so in a larger supercell, of 120 atoms whose images lie 16.7 Å apart, and corrected them likewise. That changed their energies by +0.97 eV at +5, +0.58 eV at +4, +0.32 eV at +3, +0.13 eV at +2, +0.09 eV at +1 and +0.01 eV at −1. In that cell they and the perfect crystal were last relaxed with four k-points in place of one, which by itself changed their energies by up to 0.01 eV. DD-RSH-CAM wasn't run in that cell, and its energies at those charges are given the same changes. A still larger cell might move a level by up to as much again, either way. Any other charge takes the change of the nearest one that was repeated.", "As the Fermi level rises through the gap, the defect's charge goes from +5 to −1. (+5/−1) lies 0.44 eV above the valence-band top and 0.94 eV below the conduction-band bottom. It takes more than one electron at once (negative U), and there the charge +4 lies 0.14 eV higher, +3 lies 0.23 eV higher, +2 lies 0.79 eV higher, +1 lies 0.14 eV higher and 0 lies 0.43 eV higher by a hydrogen-like estimate.", "Counting from the valence-band top, the study from r²SCAN+rVV10's energies, in HSE06's gap of 1.4 eV, has (+5/−1) at 0.42 eV. That puts (+5/−1) 0.99 eV below HSE06's conduction-band bottom.", "At a charge of −1, it has 5 Sb at 2.63 to 3.14 Å, where Se had 5 Sb at 2.57 to 3.23 Å. At a charge of +5, it has 3 Se at 2.38 to 2.45 Å, where Se had 3 Sb at 2.57 to 2.98 Å (of which 3 Sb are now 3.46 to 5.27 Å away), and lies 2.2 Å off the site.", "At a charge of +1 it can rearrange, but the best such structure that was found misses being stable by 0.14 eV where it comes nearest: it has 1 Se at 2.44 Å and 2 Sb at 2.66 to 3.00 Å, where Se had 3 Sb at 2.57 to 2.98 Å (of which 1 Sb is now 3.63 Å away), and lies 0.6 Å off the site, and one Se atom has moved 0.7 Å towards the defect's site.", "The defect's own relaxation in DD-RSH-CAM gained 0.05 eV at +5, 0.06 eV at +4, 0.05 eV at +3, 0.04 eV at +2, 0.02 eV at +1 and 0.02 eV at −1.", "At a charge of +5 the correction for the cell's size is −0.5 eV. It takes the charge as a point, and hasn't been tested here at so high a charge, so what rests on that state is less sure than usual."]}, "run_times": ["HSE06 single point, with a search for lower states, in our DFT code (60 atoms): 223 s on 8 vCPUs (AMD EPYC).", "HSE06 relaxation, with a search for lower states, in our DFT code, 7 runs (60 atoms): 258 to 1,004 s each on 8 vCPUs (AMD EPYC, Intel Xeon).", "HSE06 band edges of the host in our DFT code (20 atoms): 21 s on 16 vCPUs (AMD EPYC).", "HSE06 relaxation of the host's own cell in our DFT code (20 atoms): 90 s on 8 vCPUs (AMD EPYC).", "HSE06 band edges of the host in our DFT code (20 atoms): 42 s on 8 vCPUs (Intel Xeon).", "DD-RSH-CAM single point, with a search for lower states, in our DFT code (60 atoms): 271 s on 8 vCPUs (AMD EPYC).", "DD-RSH-CAM relaxation, with a search for lower states, in our DFT code, 7 runs (60 atoms): 269 to 1,445 s each on 8 vCPUs (AMD EPYC, Intel Xeon).", "DD-RSH-CAM band edges of the host in our DFT code (20 atoms): 33 s on 16 vCPUs (AMD EPYC).", "DD-RSH-CAM relaxation of the host's own cell in our DFT code (20 atoms): 147 s on 8 vCPUs (AMD EPYC).", "DD-RSH-CAM band edges of the host in our DFT code (20 atoms): 92 s on 8 vCPUs (AMD EPYC).", "HSE06 single point of a reference in our DFT code, 2 runs (2 to 3 atoms): 17 to 28 s each on 8 vCPUs (AMD EPYC).", "r²SCAN+rVV10 single point, with a search for lower states, in our DFT code, 3 runs (60 atoms): 104 to 109 s each on 8 vCPUs (Intel Xeon).", "r²SCAN+rVV10 single point of a reference in our DFT code, 2 runs (2 to 3 atoms): 3 to 7 s each on 8 vCPUs (AMD EPYC, Intel Xeon)."]}